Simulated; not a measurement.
{"what": "Decomposition of HfF3 in the gas", "formula": "HfF3", "about": "The first step by which one uncharged molecule falls into two, in the gas, which competes with atomic layer deposition. Routes of several steps, chains of radicals, reactions between molecules and those on surfaces weren't searched, and any of them can be far faster. The molecule is a precursor, a co-reactant or a possible by-product of a cycle that deposits a conductor, and may never have been made. Formulas show which atoms are joined, and no multiple bonds.", "method": {"program": "The DFT code, in Gaussian basis sets, with all electrons and scalar relativity (X2C), but for the values that are marked as in plane waves.", "search": "The learned potential OrbMol-v2 searched each species' shapes, conformers and spins. It also ranked the breaking of every bond outside a ring, and the usual eliminations, in which an atom or group moves through a ring of up to six to another that then leaves. It sought the saddles of up to six with low products. DFT followed the loss of each ligand from a metal, and what the potential found likeliest of the rest. Retro-ene steps, those that break two bonds of a ring, and most within one alkyl group weren't searched.", "structures": "The lowest few forms of each low spin, and the saddles, were relaxed in PBE0-D3(BJ), which also gave the harmonic vibrations. That used x2c-TZVPPall on C and H, and the energies' basis on other atoms.", "energies": "Single points on those structures, each with a search for lower electronic states, in x2c-TZVPPall (quadruple zeta from K on) with added diffuse functions, and with no counterpoise correction. Open shells are unrestricted, and so is a singlet where that lowers it. Each species has the spin that is lowest in ωB97M-V, which is the main method, and a saddle has the molecule's. ωB97M(2) is a double hybrid, which can fail badly for a partly filled d shell.", "CCSD(T)": "On restricted Hartree–Fock orbitals, in x2c-TZVPPall, plus MP2's change on going to x2c-QZVPPall with added diffuse functions. Hf to Hg instead have cc-pwCVTZ-PP and cc-pwCVQZ-PP, with core potentials. The valence is correlated, with any shells just under it. It isn't extrapolated to a complete basis.", "plane_waves": "Four functionals that are used on metals' surfaces are shown for comparison, and enter no rate. They are PAW single points on the same structures and spins, with 10 Å or more between periodic images, and cutoffs centred on 510 or 570 eV. RPBE has no dispersion, and optB88-vdW is close kin to rev-vdW-DF2, so their agreement shows little.", "thermal_terms": "An ideal gas of rigid rotors with unscaled harmonic vibrations, in one conformer. The entropy of modes under about 100 cm⁻¹ is damped by Grimme's formula. All the methods share these terms, and the spin–orbit shift.", "charges_and_bond_orders": "Intrinsic charges come from the DFT code's own form of intrinsic atomic orbitals, and bond orders are Wiberg–Mayer indices in similar orbitals.", "rates": "A channel with a saddle has transition-state theory's rate, with no tunnelling. One without is a rough ceiling, as no path was calculated: the equilibrium constant, times the rate at which its products would rejoin at every collision of hard spheres 5 Å across. That ceiling and kT/h cap every channel. A barrier to rejoining, a change of spin or the need to line up can make the real rate lower by powers of ten. Each is then slowed to 100 Pa of N2 by Lindemann and Hinshelwood's formula, with strong collisions and harmonic states. They're forward rates alone, and an error of 10 kJ/mol changes one 8-fold at 300 °C. The shared entropies' error can be tenfold too, and isn't in the spread."}, "check_against_measurements": "On 30 measured transition metals' bond enthalpies (nearly all to F, Cl or methyl, and none of them to Zr or Hf), ωB97M-V is off by a mean of 18 kJ/mol (4.8%), and passes the marks that were set beforehand. Those had too few cases like this molecule's fastest channel to check it. Against 5 measured rates of silanes' and aluminium alkyls' eliminations at high pressure, the rates were off by a mean factor of 18.1 in ωB97M-V, 19.8 in PBE0-D3(BJ) and 86.0 in r²SCAN-D4. As free-energy barriers, in ωB97M-V, 8 differences between them of over 0.2 eV (0.68 on average) were 29% off, and 100% had the right sign. So ωB97M-V missed our pass mark (tenfold, with differences under 50% off and 85% right in sign). No transition metal's rate was checked, nor the slowing at low pressure.", "searched": {"starts_of_the_molecule": 20, "channels_ranked_by_the_learned_potential": 2, "saddles_sought": 0, "saddles_that_it_found": 0}, "channels": [{"reaction": "HfF3 → HfF2 + F", "how": "a ligand leaves the metal", "products_less_the_molecule": {"enthalpy_at_298_K_kJ_per_mol": {"ωB97M-V": 638.0, "PBE0-D3(BJ)": 649.1, "r²SCAN-D4": 673.1, "ωB97M(2)": 643.0, "CCSD(T)": 641.5}, "agreement": "They agree on its sign, and span 35 kJ/mol, or 5% of ωB97M-V's.", "the_same_in_plane_waves": {"rev-vdW-DF2": 669.5, "r²SCAN+rVV10": 673.7, "optB88-vdW": 666.7, "RPBE": 639.9}, "spin–orbit_shift_within_those_kJ_per_mol (self-consistent two-component PBE0's)": -6.0, "PBE0-D3(BJ)_entropy_at_298_K_and_1_bar_J_per_mol_K": 128}, "ceiling_on_the_forward_rate_at_300_°C": {"log10_per_s_in_100_Pa_of_N2": {"ωB97M-V": -43.6, "PBE0-D3(BJ)": -44.6, "r²SCAN-D4": -46.7, "ωB97M(2)": -44.0, "CCSD(T)": -43.9}, "in_ωB97M-V": {"at_high_pressure": {"log10_per_s": -41.4, "Arrhenius_energy_kJ_per_mol": 638, "log10_of_the_prefactor_per_s": 16.7}, "log10_of_the_share_of_10_Pa_of_this_reactant_that_this_step_alone_would_split_at_equilibrium": -23.7}}}], "these_channels_together": {"conditions": "10 Pa of the vapour in 100 Pa of N2. In ωB97M-V at 300 °C the fastest is HfF3 → HfF2 + F, which has only a ceiling. It's for single molecules, with no oligomer counted.", "fastest_of_them_at_300_°C": "the same in every method", "log10_of_the_ceiling_on_the_forward_rate_per_s": {"100 °C": {"ωB97M-V": -74.1, "PBE0-D3(BJ)": -75.6, "r²SCAN-D4": -78.9, "ωB97M(2)": -74.8, "CCSD(T)": -74.6}, "200 °C": {"ωB97M-V": -55.6, "PBE0-D3(BJ)": -56.8, "r²SCAN-D4": -59.3, "ωB97M(2)": -56.1, "CCSD(T)": -56.0}, "300 °C": {"ωB97M-V": -43.6, "PBE0-D3(BJ)": -44.6, "r²SCAN-D4": -46.7, "ωB97M(2)": -44.0, "CCSD(T)": -43.9}, "400 °C": {"ωB97M-V": -35.2, "PBE0-D3(BJ)": -36.1, "r²SCAN-D4": -37.8, "ωB97M(2)": -35.6, "CCSD(T)": -35.5}}, "spread_across_methods_in_powers_of_ten": {"100 °C": 4.8, "200 °C": 3.7, "300 °C": 3.1, "400 °C": 2.6}, "°C_at_which_the_ceiling_on_the_forward_rate_reaches_0.01_per_s": {"ωB97M-V": "over 800", "PBE0-D3(BJ)": "over 800", "r²SCAN-D4": "over 800", "ωB97M(2)": "over 800", "CCSD(T)": "over 800"}, "°C_at_which_HfF3 → HfF2 + F_alone_would_split_1%_of_10_Pa_of_its_reactant_at_equilibrium": {"ωB97M-V": "over 800", "PBE0-D3(BJ)": "over 800", "r²SCAN-D4": "over 800", "ωB97M(2)": "over 800", "CCSD(T)": "over 800"}}, "species": [{"species": "HfF3", "spin_in_ωB97M-V": "doublet", "spins_relaxed_in_DFT": ["doublet"], "in_PBE0-D3(BJ)": {"ligands": [{"ligand": "F", "count": 3, "distances_Å": {"Hf–F": [1.89]}, "summed_bond_order": 0.85, "intrinsic_charge_e": -0.5}], "centre's_charge_e": {"intrinsic": 1.5, "Bader": 2.2}, "dipole_moment_D": 0.0, "highest_filled_level_eV": -6.08, "orbital_gap_eV": 3.48, "zero_point_energy_kJ_per_mol": 14.0, "entropy_at_298_K_J_per_mol_K": 318, "atoms_Å": "Hf 0.000 0.000 0.000; F -0.866 1.624 0.430; F -0.658 -1.080 -1.405; F 1.526 -0.544 0.974"}}, {"species": "HfF2", "spin_in_ωB97M-V": "singlet", "spins_relaxed_in_DFT": ["singlet", "triplet"], "in_PBE0-D3(BJ)": {"ligands": [{"ligand": "F", "count": 2, "distances_Å": {"Hf–F": [1.872]}, "summed_bond_order": 0.92, "intrinsic_charge_e": -0.48}], "centre's_charge_e": {"intrinsic": 0.95, "Bader": 1.47}, "atoms_Å": "Hf 0.000 0.000 0.000; F 1.111 1.471 0.324; F -1.304 -0.129 -1.337"}}, {"species": "F", "spin_in_ωB97M-V": "doublet"}], "relaxed_again_in_plane_waves": {"method": "From the same search, relaxed in rev-vdW-DF2 with the spin held, and with vibrations by finite differences. Its entropy is harmonic, at 1 bar, with softer modes raised to 50 cm⁻¹.", "species": [{"species": "HfF3", "in_rev-vdW-DF2": {"spin": "doublet", "entropy_at_298_K_J_per_mol_K": 323, "wavenumbers_cm⁻¹_(imaginary_as_negative)": "58 150 150 638 638 645"}}]}, "run_times": ["search over shapes, conformers and spins, with the learned potential OrbMol-v2, 2 runs (3 to 4 atoms): 19 to 20 s each on 4 vCPUs (AMD EPYC, Intel Xeon).", "rev-vdW-DF2 relaxations and vibrations in plane waves, in the DFT code (4 atoms): 7,327 s on 8 vCPUs (Intel Xeon).", "single points in four functionals in plane waves, in the DFT code, 5 runs (1 to 4 atoms): 52 to 789 s each on 8 vCPUs (AMD EPYC, Intel Xeon).", "PBE0-D3(BJ) relaxations and vibrations, in the DFT code, 3 runs (1 to 4 atoms): 5 to 471 s each on 4 vCPUs (AMD EPYC).", "single points in four functionals, with PBE0's charges and bond orders, in the DFT code, 3 runs (1 to 4 atoms): 7 to 258 s each on 4 vCPUs (AMD EPYC, Intel Xeon).", "survey of the ways to fall apart, with the learned potential OrbMol-v2 (4 atoms): 36 s on 4 vCPUs (Intel Xeon).", "PBE0 single points without and with spin–orbit coupling, in the DFT code, 3 runs (2 to 4 atoms): 4 to 53 s each on 4 vCPUs (AMD EPYC, Intel Xeon).", "CCSD(T) in a triple-zeta basis, and MP2 in a quadruple-zeta one, in the DFT code, 2 runs (3 to 4 atoms): 13 to 190 s each on 8 vCPUs (AMD EPYC, Intel Xeon).", "CCSD(T) in a triple-zeta basis, and MP2 in a quadruple-zeta one, in the DFT code (1 atoms): 4 s on 4 vCPUs (AMD EPYC)."]}